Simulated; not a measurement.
{"formula": "NdYbS3", "space_group": "Cmcm", "property": "band gap", "method": {"name": "HSE06, without phonons or spin–orbit coupling", "program": "our DFT code", "known_error": "We have no test on such magnets, and in our tests on 44 magnetic insulators of 3d metals HSE06 missed the measured gap by 0.7 eV on average."}, "notes": ["Whether the gap is direct is judged in the zone of the magnetic cell, which is twice as large as the crystal's primitive cell and folds its bands.", "Real 4f levels can lie within the gap, and absorb light below it.", "HSE06 with spin–orbit coupling isn't set up here for magnets.", "Spin–orbit coupling, which is left out, splits a partly filled f shell, and may change this gap markedly.", "The remaining notes are on the crystal's structure and ground state.", "Nd is calculated as trivalent, with its 4f electrons held in the core, so their moment and levels are left out. Its PAW file is pslibrary's, regenerated with an added f projector that was set by agreement with VASP.", "r²SCAN binds trivalent Yb too weakly, by about 0.6 eV for each Yb atom beyond its usual error, and divalent YbCl₂ by 0.4, in our tests against measurement. It also puts Yb's filled 4f levels too high, which narrows the gap of a compound of divalent Yb or closes it.", "The ground state's values with spin–orbit coupling are our DFT code's without it, plus the changes that VASP finds in r²SCAN, since our DFT code can't add it with our PAW files that hold 4f electrons in the core.", "r²SCAN can give a metal moments that are too large, or that the real one lacks, and can choose the wrong order."], "caution": "The crystal's structure or ground state is in some doubt; see the notes after the results.", "structure": {"cell": {"a": 3.894, "b": 12.595, "c": 9.509}, "sites": [["Nd", "4c", 0, 0.2526, 0.25], ["Yb", "4a", 0, 0, 0], ["S", "4c", 0, 0.9128, 0.25], ["S", "8f", 0, 0.3569, 0.5654]], "relaxed_in": "r²SCAN", "starting_structure": "a calculated one from the Materials Project"}, "values": {"band_gap_eV": 1.62, "gap_type": "indirect", "least_direct_gap_eV": 1.78, "band_gap_with_spin_orbit_eV": null, "sizes_of_the_largest_moments_within_atomic_spheres_μB": {"Yb": 0.97}}, "ground_state": {"method": "r²SCAN", "program": "our DFT code", "energy_above_hull_meV_per_atom": 19, "band_gap_eV": 0.0, "band_gap_with_spin_orbit_eV": 0.0, "magnetic_order_without_the_4f_moments_of_Nd": "antiferromagnetic"}, "notes_on_the_results": {"notes": ["The structure was relaxed as a metal's, since r²SCAN leaves it no gap.", "The remaining notes are on the crystal's structure and ground state.", "Two compounds that might be among its lowest competing phases, NdYb₃S₆ (from the Materials Project, space group P2_1/m, with 20 atoms in its primitive cell) and Nd₄Yb₁₁S₂₂ (structure by analogy, space group C2/m, with 37 atoms in its primitive cell), went uncalculated, so the energy above the hull may be too low.", "One structure of this formula that might lie lower, NdYbS₃ (structure by analogy, space group P2_1/m, with 40 atoms in its primitive cell), went uncalculated, so the energy above the hull may be too low.", "With an open 4f shell on Yb, the crystal may really have a gap: in our tests r²SCAN left none in NaYbS₂, to which HSE06 gave 2.2 eV.", "Spin–orbit coupling takes the ground state's density of states at the Fermi level from 0.16 to 0.24 per eV per atom."]}, "run_times": {"this_property": ["Our DFT code, HSE06 single point with band energies, 2 runs (20 atoms, 40 k-points, spin-polarised): 76 min (bands at 6 k-points) and 77 min (bands at 5 k-points) on 32 vCPUs (AMD EPYC)."]}}